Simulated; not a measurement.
{"formula": "K3CrH7", "space_group": "Fmm2", "property": "refractive index and optical absorption", "method": {"name": "r²SCAN by independent particles, moved to HSE06's gap, without excitons, local fields, phonons or spin–orbit coupling", "program": "dft", "known_error": "We have no test on magnets, and in our tests on 54 other crystals with direct gaps over 1.2 eV, it missed the refractive index measured below the gap by 3% on average."}, "notes": ["In a magnet one shift for all transitions is crude, and those within an ion's own shell, which colour many such crystals, are missing.", "HSE06 can open a false gap in a magnetic chalcogenide, pnictide or intermetallic compound of V, Cr, Fe, Co or Ni that is really a metal, or make a real gap far too wide: in one of our tests three times the measured one.", "The onsets share the error of HSE06's gap. In our tests on 44 magnetic insulators of 3d metals, HSE06 missed the measured gap, mostly an edge of absorption, by 0.7 eV on average, and was usually too wide.", "The remaining notes are on the crystal's structure and ground state.", "r²SCAN can choose the wrong magnetic order, or give one to a crystal that really has none."], "caution": "Some of these results are doubtful; see the notes after them.", "structure": {"cell": {"a": 8.422, "b": 8.732, "c": 8.203}, "sites": [["K", "4a", 0, 0, 0], ["K", "8b", 0.25, 0.25, 0.2345], ["Cr", "4a", 0, 0, 0.4777], ["H", "4a", 0, 0, 0.6836], ["H", "8c", 0, 0.2008, 0.4773], ["H", "8d", 0.1105, 0, 0.3129], ["H", "8d", 0.1912, 0, 0.5335]], "relaxed_in": "r²SCAN", "starting_structure": "a calculated one from the Alexandria database"}, "values": {"refractive_index_at_long_wavelengths": 1.69, "electronic_permittivity": 2.86, "refractive_index_at_589_nm": 1.72, "refractive_index_at_589_nm_by_polarisation": {"along a": 1.74, "along b": 1.7, "along c": 1.74}, "birefringence_at_long_wavelengths": 0.035, "birefringence_at_589_nm": 0.037, "abbe_number": 32, "onset_of_direct_absorption_at_1_per_μm_eV": 4.9, "onset_above_band_gap_eV": 0.26, "onset_of_direct_absorption_at_10_per_μm_eV": 6.09, "direct_absorption_at_589_nm_per_μm": 0, "efficiency_of_an_ideal_solar_cell_0.5_μm_thick_by_direct_absorption_percent": 0.0}, "ground_state": {"method": "r²SCAN", "program": "dft", "energy_above_hull_meV_per_atom": 29, "magnetic_order": "antiferromagnetic"}, "notes_on_the_results": {"notes": ["Every transition is moved up by 1.60 eV, which makes the least direct gap 4.64 eV, as in HSE06. That is also its band gap.", "The transition across r²SCAN's least direct gap is forbidden or nearly so: its Kane energy 2|p|²/m is under 0.01 eV. The first transition at that point whose mean Kane energy is 1 eV or more lies 2.46 eV higher.", "Some polarisation reaches 1 per μm at 4.84 eV, but from 5.12 to 5.70 eV none does, and only at 5.76 eV do they all. By axis, it is first reached at 4.84 eV along a, 4.93 eV along b and 5.76 eV along c. In between, the strongest absorption falls back to 0.13 per μm, at 5.25 eV.", "Up to 12 eV, the mean ε₂, smoothed by 0.1 eV, has a peak of 6.5 at 7.6 eV.", "A weaker band lies below the main absorption, and the onset at 1 per μm may be either's.", "The remaining notes are on the crystal's structure and ground state.", "Without a U, the gap in r²SCAN of a compound with moments on an open d shell can be several times too narrow."]}, "run_times": {"this_property": ["HSE06 single point with band energies (22 atoms, 32 k-points, bands at 1 k-point, spin-polarised): 66 s on 16 vCPUs (Intel Xeon).", "r²SCAN single point with independent-particle optics (22 atoms, 144 k-points, 72-point k-mesh for the optics, 124 bands, k·p interpolation between the k-points, spin-polarised): 67 s on 16 vCPUs (Intel Xeon).", "r²SCAN single point with independent-particle optics (22 atoms, 144 k-points, 1 k-point for the optics, 45 empty bands, spin-polarised): 54 s on 16 vCPUs (Intel Xeon).", "Together these used 50 vCPU-minutes."]}}